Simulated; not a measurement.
{"formula": "SrPd2Zn", "space_group": "R-3m", "property": "relaxed structure and formation energy", "method": {"name": "r²SCAN", "program": "dft", "known_error": "On alloys and other crystals with few anions or none in our tests, it missed measured formation enthalpies by 0.05 eV per atom and volumes by 1.5% on average. Its competing phases and elements may have used any of our builds. Put on one zero, their energies agreed within 0.13 meV per atom in nine of ten, but about one magnetic run in fifty ended in another state."}, "notes": ["A learned potential took the relaxation's first steps, and DFT finished it. No distortion of lower symmetry was looked for, except any that an order of spins or orbitals brings, so the crystal may be unstable against one.", "The hull is built from a list of measured and predicted phases of these elements, in the same method. Most of those were relaxed by a learned potential and then loosely by DFT, which in a few left the potential's cell as it was.", "In our tests the cohesive energies of 22 transition metals missed by 0.4 eV per atom on average, and a compound carries its elements' errors in proportion.", "The states at the Fermi level are averaged over about 0.1 eV.", "A label such as Sr1 counts that element's sites, in the structure's order.", "The formation energy is relative to fcc Sr (ferromagnetic in r²SCAN, unlike the real metal; the moments lower that metal by about 8 meV per Sr atom), fcc Pd (ferromagnetic in r²SCAN, unlike the real metal; the moments lower that metal by about 10 meV per Pd atom) and hcp Zn.", "Our list of phases has no other structure of this formula, so none was compared."], "values": {"formation_energy_eV_per_atom": -0.665, "energy_above_hull_meV_per_atom": 0, "cohesive_energy_eV_per_atom": 3.53, "band_gap_eV": 0.0, "states_at_fermi_level_per_eV_per_atom": 0.3, "unenhanced_sommerfeld_coefficient_mJ_per_K2_per_mol_of_atoms": 0.71, "density_g_per_cm3": 7.9, "volume_Å3_per_atom": 19.22, "magnetic_order": "none", "dimensions_of_bonding": 3, "is_polar": false, "nearest_neighbours_Å": {"Pd–Zn": 2.57, "Sr–Pd": 3.19, "Sr–Zn": 3.28}, "neighbours": {"Sr1": "6 Zn at 3.28 Å, 2 Sr at 3.45 Å and 12 Pd at 3.47 Å", "Sr2": "9 Pd (6 at 3.19 and 3 at 3.25 Å), 3 Zn at 3.35 Å and 4 Sr (1 at 3.45 and 3 at 3.55 Å)", "Pd": "3 Zn (1 at 2.57, 1 at 2.60 and 1 at 2.68 Å), 4 Pd (2 at 2.83 and 2 at 2.85 Å) and 5 Sr (2 at 3.19, 1 at 3.25 and 2 at 3.47 Å)", "Zn1": "6 Pd at 2.68 Å and 6 Sr at 3.35 Å [icosahedron]", "Zn2": "6 Pd (3 at 2.57 and 3 at 2.60 Å), 3 Sr at 3.28 Å and 3 Zn at 3.28 Å"}, "lowest_mixture_of_other_formulas": [{"formula": "SrPd3Zn2", "space_group": "P6/mmm", "share_of_atoms": 0.75, "formation_energy_eV_per_atom": -0.676, "structure_is_from": "Alexandria"}, {"formula": "SrPd", "space_group": "Cmcm", "share_of_atoms": 0.25, "formation_energy_eV_per_atom": -0.606, "structure_is_from": "the Materials Project"}], "energy_above_that_mixture_meV_per_atom": -6}, "structure": {"cell": {"a": 5.682, "c": 24.745}, "sites": [["Sr", "3a", 0, 0, 0], ["Sr", "6c", 0, 0, 0.1393], ["Pd", "18h", 0.1659, 0.8341, 0.414], ["Zn", "3b", 0, 0, 0.5], ["Zn", "6c", 0, 0, 0.3323]], "relaxed_in": "r²SCAN", "before_relaxation": {"source": "a guess, made by putting other elements into another crystal's structure, and relaxing or resizing it with learned potentials", "space_group": "R-3m", "cell": {"a": 5.678, "c": 24.698}, "sites": [["Sr", "3a", 0, 0, 0], ["Sr", "6c", 0, 0, 0.1398], ["Pd", "18h", 0.1662, 0.8338, 0.4144], ["Zn", "3b", 0, 0, 0.5], ["Zn", "6c", 0, 0, 0.3328]]}}, "notes_on_the_results": {"notes": ["The relaxed crystal is itself among the listed phases, one built by analogy with a form of SrPd₂Au.", "No lower state came from starting with parallel spins."]}, "run_times": {"relaxation_and_ground_state": ["The learned potential PET-MAD, first guess at the structure, which DFT may not use (12 atoms): 15 s on 4 vCPUs (AMD EPYC).", "r²SCAN single point, 5 runs (12 atoms): from 9 s (49 k-points, spin-polarised) to 23 s (392 k-points) on 4 vCPUs (Intel Xeon), summing to 81 s.", "r²SCAN relaxation, 2 runs (12 atoms): 7 s (196 k-points, 5 steps) and 12 s (392 k-points, 4 steps) on 16 vCPUs.", "r²SCAN single point with band energies (12 atoms, 196 k-points, bands at 150 k-points): 16 s on 16 vCPUs (Intel Xeon).", "Together these used 16 vCPU-minutes."]}}